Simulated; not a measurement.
{"formula": "Y2HfS5", "space_group": "Pnma", "property": "lattice thermal conductivity", "of": {"temperature_K": 600}, "method": {"name": "the phonons' Boltzmann equation with three-phonon, four-phonon and isotope scattering, and wave-like tunnelling between branches, on forces from r²SCAN", "program": "The DFT code, phono3py 4.13 and FourPhonon 1.3, with our own scripts for the force constants", "known_error": "In our test of r²SCAN near 300 K on 44 crystals that are bonded in three dimensions, it lay typically 13% above single crystals' measured values and 50% above polycrystals', and one in ten was off by a factor of 2."}, "notes": ["The conductivity is a mean over directions, for the perfect lattice as it is at 0 K, whether or not that survives to this temperature.", "The force constants were fitted to the forces in 46 randomly displaced supercells, with Born charges found by perturbation theory with r²SCAN.", "The strongest bonds set the cubic forces' share, which says little of a loosely held atom.", "The carriers' medians are weighted by the heat that each mode carries, and that of the free path needn't be the product of the other two. These medians follow whichever modes still carry the heat, so more scattering can raise them.", "Branches are counted from the lowest at each wavevector.", "The phonons' mesh has 245 wavevectors, and a listed mode's share of the heat is that of all its equivalent wavevectors together. The modes nearest Γ also stand for the longer waves that the mesh misses, so their shares, and those of the lowest frequencies, depend on the mesh.", "Tunnelling between branches is in the conductivity, and is left out of the shares of the heat and of the medians.", "An element's sites are numbered in the order in which the structure lists them.", "Wavevectors q are in the reciprocal axes of the conventional cell.", "The values leave out spin–orbit coupling.", "The remaining notes are on the crystal's structure and ground state.", "The gap in r²SCAN is typically 20 to 30% too narrow, by our tests."], "values": {"conductivity_W_per_m_K": 1.8, "conductivity_by_axis_W_per_m_K": {"a": 1.5, "b": 2.0, "c": 1.8}, "isotopically_pure_conductivity_W_per_m_K": 1.8, "conductivity_in_100_nm_grains_W_per_m_K": 1.4, "conductivity_by_axis_within_one_100_nm_grain_W_per_m_K": {"a": 1.2, "b": 1.6, "c": 1.5}, "frequency_below_which_heat_is_carried_in_100_nm_grains_cm-1": {"50%": 56, "90%": 151}, "percent_of_heat_by_the_lowest_three_branches_in_100_nm_grains": 64, "lattice_thermal_diffusivity_mm2_per_s": 0.89, "isochoric_heat_capacity_MJ_per_m3_K": 2.0, "heat_carriers": {"median_free_path_nm": 17, "median_speed_km_per_s": 2.8, "median_lifetime_ps": 6.1, "percent_of_heat_capacity_that_carries_half_the_heat": 0.6}, "frequency_below_which_heat_is_carried_cm-1": {"50%": 47, "90%": 131}, "percent_of_heat_by_frequency_cm-1": {"0 to 20": 6, "20 to 40": 31, "40 to 60": 26, "60 to 80": 16, "80 to 100": 4, "100 to 120": 4, "120 to 140": 3, "140 to 160": 2, "160 to 180": 1, "180 to 200": 1, "over 200": 5}, "percent_of_heat_by_branch": {"1": 24, "2": 23, "3": 25, "4": 4, "5": 4, "6": 1, "7 to 96": 20}, "modes_that_carry_the_most_heat": [{"branch": 3, "at": "q = (0, 1/7, 0)", "equivalent_wavevectors": 2, "frequency_cm-1": 35, "speed_km_per_s": 5.5, "lifetime_ps": 23, "percent_of_heat": 4.7}, {"branch": 3, "at": "q = (1/5, 0, 0)", "equivalent_wavevectors": 2, "frequency_cm-1": 29, "speed_km_per_s": 4.8, "lifetime_ps": 24, "percent_of_heat": 3.3}, {"branch": 3, "at": "q = (1/5, 0, 1/7)", "equivalent_wavevectors": 4, "frequency_cm-1": 45, "speed_km_per_s": 4.8, "lifetime_ps": 9.7, "percent_of_heat": 2.6}, {"branch": 3, "at": "q = (1/5, 1/7, 0)", "equivalent_wavevectors": 4, "frequency_cm-1": 46, "speed_km_per_s": 5.1, "lifetime_ps": 8.2, "percent_of_heat": 2.4}, {"branch": 3, "at": "q = (0, 0, 1/7)", "equivalent_wavevectors": 2, "frequency_cm-1": 35, "speed_km_per_s": 5.2, "lifetime_ps": 12, "percent_of_heat": 2.3}, {"branch": 2, "at": "q = (1/5, 0, 0)", "equivalent_wavevectors": 2, "frequency_cm-1": 18, "speed_km_per_s": 3.1, "lifetime_ps": 38, "percent_of_heat": 2.3}, {"branch": 2, "at": "q = (1/5, 1/7, 1/7)", "equivalent_wavevectors": 8, "frequency_cm-1": 33, "speed_km_per_s": 3.0, "lifetime_ps": 12, "percent_of_heat": 2.2}, {"branch": 1, "at": "q = (0, 0, 1/7)", "equivalent_wavevectors": 2, "frequency_cm-1": 20, "speed_km_per_s": 3.0, "lifetime_ps": 31, "percent_of_heat": 2.1}], "heat_capacity_weighted_anharmonic_linewidth_percent_of_frequency": 3.7, "cubic_forces_at_classical_thermal_displacements_percent_of_harmonic": 22, "four_phonon_percent_of_heat_carrying_phonons_scattering": 6, "tunnelling_percent_of_conductivity": 20}, "structure": {"cell": {"a": 11.546, "b": 7.736, "c": 7.257}, "sites": [["Y", "8d", 0.1788, 0.0026, 0.0217], ["Hf", "4c", 0.4946, 0.25, 0.0749], ["S", "4c", 0.2069, 0.25, 0.3109], ["S", "4c", 0.3192, 0.25, 0.8326], ["S", "4c", 0.4965, 0.25, 0.4466], ["S", "8d", 0.0933, 0.0357, 0.6602]], "relaxed_in": "r²SCAN", "starting_structure": "a measured one from the Crystallography Open Database"}, "ground_state": {"method": "r²SCAN", "program": "dft", "energy_above_hull_meV_per_atom": 12, "magnetic_order": "none"}, "notes_on_the_results": {"notes": ["The conductivity would be 5% higher without four-phonon scattering, and unchanged in the relaxation-time approximation.", "Our own correction for the longest sound waves, which phono3py's mesh samples poorly, gives 13% of the conductivity.", "The grains' walls are taken to scatter every phonon. The conductivity in grains includes 0.36 W/(m K) of tunnelling, which was calculated again with the walls' scattering added to the modes' widths. The values by axis within one grain include tunnelling.", "Tunnelling isn't calculated again for the mean values without four-phonon scattering and with one isotope of each element, but is held at 0.36 W/(m K).", "By the fitted force constants, the lowest optical mode at Γ is 69 cm⁻¹, moving the atoms mostly along b, with 78% of its kinetic energy on Hf and 17% on S (13% on S4); and the lowest mode of the waves that double the cell, at q = (1/2, 0, 0), is 42 cm⁻¹, moving the atoms mostly along b, with 40% of its kinetic energy on Hf, 33% on Y and 27% on S (11% on S4). A mode can be low because its atoms are heavy, so these shares needn't show which atom is held most loosely.", "A separate calculation of its harmonic spectrum, by frozen waves, found no imaginary mode at its own wavevectors."]}, "run_times": {"this_property": ["Drawing of randomly displaced supercells: 3 s on 4 vCPUs (Intel Xeon).", "r²SCAN single point, 50 runs: from 18 s (96 atoms, 4 k-points) to 1.7 min (160 atoms, 6 k-points) on 16 vCPUs, summing to 37 min.", "r²SCAN DFPT permittivity and Born charges with their ground state (32 atoms, 24 k-points, further k-points of its own for the field's response): 2.1 min on 16 vCPUs (AMD EPYC).", "phono3py and FourPhonon, phonon Boltzmann transport with three-phonon scattering and randomly sampled four-phonon processes, after a fit of force constants to given forces (32 atoms, 245 three-phonon q-points): 6.8 min on 16 vCPUs (AMD EPYC).", "Together these used 12 vCPU-hours."]}}